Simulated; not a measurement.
{"property": "XPS core-level shifts at a defect", "host": "monoclinic HfO₂", "formula": "HfO2", "space_group": "P2_1/c", "defect": "Nb on a site of Hf next to an interstitial O", "symbol": "Nb_Hf–O_i(-1)", "charge": -1, "series": ["Core-level shifts of Nb in monoclinic HfO₂", "Core-level shifts of the host's atoms around a guest on a site of Hf next to an interstitial O in monoclinic HfO₂"], "method": "Every value is calculated by DFT, and not measured, in the plane-wave PAW program VASP 6.6.1. The cell has 144 sites, on a lattice from r²SCAN in our DFT code, with one mean-value k-point, a cutoff of 410 eV and the PAW files Hf_sv_GW, Nb_sv and O. The start is the lowest state of this charge in an earlier search of many sites, shapes and spins, in r²SCAN and HSE06. Its relaxation is in the meta-GGA r²SCAN, as a closed shell. That state's bonds, charges and core levels are used to choose at most three atoms, within 5.5 Å of the defect. On that structure, r²SCAN, the screened hybrid HSE06 and the GGA PBEsol give each one's binding energy as the difference of two total energies (ΔSCF), without and with a whole core hole. Its electron leaves the cell, the valence electrons relax, and the atoms and the other core electrons are held. The hole has no spin, and there is no spin–orbit coupling. Such an energy holds a constant of the PAW file, so only its shift is given, from a reference in the same supercell. Our own code aligns each cell with the perfect one by its far atoms' core levels, and takes out the potential of a charged defect's images, as Kumagai and Oba's point charges (Phys. Rev. B 89, 195205) in the crystal's calculated static permittivity. Bader charges are from critic2, with the smooth valence density summed in the whole density's basins, so they can differ from all-electron ones. The warm-ups start from neutral atoms' density, which in a charged cell draws a harmless warning from VASP's mixer (BRMIX).", "definitions": "A positive shift is to a higher binding energy. It's that between two peaks of one sample, with one Fermi level, in the limit of few defects. A defect that moves the Fermi level also moves all the peaks together, which isn't counted. A charged defect's own potential is counted, with no screening by free carriers or by a nearby defect of the other sign. The initial-state part is from the Kohn–Sham core level in the ground state, and the screening part is the rest, which is negative where the electrons screen the hole better than at the reference. The final state is the one that an SCF with a closed shell reached, and there are no satellites, widths or intensities. Few atoms lie beside a dilute defect, so a shift doesn't show that its peak could be seen. A small v is a vacancy.", "lab_check": "This method missed its lab check, whose mark was a mean miss of 25%. On 36 shifts of a host's atom with one or two known bonds changed, r²SCAN's mean miss was 0.63 eV, or 56% of the measured shifts' mean size (59% in HSE06 and 52% in PBEsol). Of the 34 that were measured at 0.3 eV or more, it gave 33 the right sign and 1 almost no shift, but it gave the smaller shift of Si–H in silicon the wrong sign. All are lines of O, C, Si, Ge or As, so no metal's line was checked, and none was measured at a lone defect in a bulk crystal. They are of the same bond at a surface, at an interface or in a film, where its strain, screening and charge differ. Our shift was too large in 13 of the 14 where our defect was charged (mostly O–H), and too small in 15 of the 22 where it was neutral. On 6 shifts between two forms of a guest, mostly in heavily doped or implanted samples, r²SCAN's mean miss was 2.55 eV (89%), with every sign right. Most of that miss is from two shifts in SiO₂ between forms of opposite charge, which it made about 2.5 times too large.", "known_error": "In our tests in r²SCAN, a cell about twice as large moved 35 shifts at 16 charged defects by a mean 0.02 eV (1.5% of their mean size) and at most 0.08, and 12 shifts at 6 neutral ones by a mean 0.04 eV (6%) and at most 0.15, at a deep defect in silicon. A cutoff of 600 eV with harder PAW files for the light elements moved 20 shifts by a mean 0.01 eV (0.7%). Like atoms' core levels in the perfect cells differ by up to 0.04 eV, and mostly by under 0.01, so a shift of under 0.1 eV means little. Searching 61 defects again, with three times the random moves, found a lower state at 7 of their 183 stable charges (4%).", "notes": ["In our tests on a few gas molecules, this PAW file for Hf, with its frozen core, made Hf 4f shifts from the HfO₂ molecule's line about 0.3 eV (19%) larger than all-electron ΔSCF's in PySCF."], "lines": [{"line": "Nb 3d", "atom": "Nb1", "which": "the defect's own Nb", "neighbours_in_r²SCAN": "8 O at 1.94 to 2.44 Å", "Bader_charge_in_r²SCAN_e": 2.78, "against": "the line of Nb_Hf(+1) in the same crystal", "shift_eV": {"r²SCAN": -0.81, "HSE06": -0.87, "PBEsol": -0.76}, "agreement_between_methods": "The three methods agree on the sign. They span 0.11 eV, or 14% of their mean size.", "parts_in_r²SCAN_eV": {"initial_state": -0.74, "screening": -0.07}, "alignment_and_images_included_in_r²SCAN_eV": -0.31, "reference_sites_in_r²SCAN": [{"neighbours": "7 O at 1.93 to 2.24 Å", "Bader_charge_e": 2.83}]}, {"line": "O 1s", "atom": "O2", "which": "part of the defect itself, on no site of O's own or sharing one", "neighbours_in_r²SCAN": "1 Nb at 2.00 Å, 2 Hf at 2.17 to 2.23 Å and 5 O at 2.28 to 2.57 Å", "Bader_charge_in_r²SCAN_e": -1.2, "against": "the mean line of O's sites in the perfect crystal", "shift_eV": {"r²SCAN": -0.96, "HSE06": -0.97, "PBEsol": -0.91}, "agreement_between_methods": "The three methods agree on the sign. They span 0.06 eV, or 6% of their mean size.", "parts_in_r²SCAN_eV": {"initial_state": -0.55, "screening": -0.41}, "alignment_and_images_included_in_r²SCAN_eV": -0.12, "reference_sites_in_r²SCAN": [{"share": 0.5, "neighbours": "4 Hf at 2.14 to 2.25 Å", "Bader_charge_e": -1.35, "shift_from_the_mean_eV": 0.24}, {"share": 0.5, "neighbours": "3 Hf at 2.04 to 2.14 Å", "Bader_charge_e": -1.29, "shift_from_the_mean_eV": -0.24}]}, {"line": "Hf 4f", "atom": "Hf8", "which": "the Hf whose bonds the defect changes most, or one of several such, which is on or near a site of its own, 2.2 Å from the nearest part of the defect", "neighbours_in_r²SCAN": "8 O at 2.04 to 2.36 Å", "Bader_charge_in_r²SCAN_e": 2.65, "against": "the line of Hf in the perfect crystal", "shift_eV": {"r²SCAN": -0.27, "HSE06": -0.28, "PBEsol": -0.27}, "agreement_between_methods": "The three methods agree on the sign. They span 0.01 eV, or 4% of their mean size.", "parts_in_r²SCAN_eV": {"initial_state": -0.2, "screening": -0.07}, "alignment_and_images_included_in_r²SCAN_eV": -0.11, "reference_sites_in_r²SCAN": [{"neighbours": "7 O at 2.04 to 2.25 Å", "Bader_charge_e": 2.65}]}], "structure_in_r²SCAN": {"shape": "One Nb lies on a 7-fold site of Hf, with 8 O at 1.94 to 2.44 Å. One O lies between the sites, with 1 Nb at 2.00 Å, 2 Hf at 2.17 to 2.23 Å and 6 O at 2.28 to 2.73 Å. Those two atoms are 2.00 Å apart. Of the host's other atoms, these have drawn together: Hf–O from 3.73 to 2.82 Å.", "largest_force_eV_per_Å": 0.03, "triplet_above_the_closed_shell_at_this_structure_and_k_point_eV": 3.32, "nearest_and_most_shifted_atoms": {"columns": "atom, x, y and z (Å from the defect's middle), Bader charge (e), and initial-state shift (eV; Hf 4f, Nb 3d and O 1s) from its own site in the perfect crystal, or for one of the defect's own atoms from its reference", "rows": ["Nb1 0.262 -0.936 0.232 +2.78 -0.74", "O2 -0.262 0.936 -0.232 -1.20 -0.55", "O3 -1.009 -0.280 1.546 -1.20 -0.07", "O4 -1.191 -2.221 -0.066 -1.23 +0.30", "O5 -0.133 -0.783 -1.821 -1.23 -0.05", "Hf6 -2.182 1.377 0.670 +2.66 +0.15", "O7 2.041 -0.051 -0.636 -1.32 -0.22", "Hf8 0.788 1.054 -2.194 +2.65 -0.20", "O9 1.090 -2.499 1.677 -1.34 -0.27", "O10 1.539 -0.015 1.916 -1.33 +0.00", "O11 1.544 -2.684 -0.897 -1.33 -0.35", "O12 -1.364 3.171 0.075 -1.28 -0.36", "O13 1.604 2.566 -0.904 -1.34 -0.23", "O14 -0.874 2.162 -2.589 -1.29 -0.12", "O15 1.096 2.608 1.724 -1.35 -0.25", "O16 -3.025 -0.045 -0.690 -1.36 -0.12", "O17 -1.249 -0.288 3.911 -1.26 -0.31", "O18 -3.557 -0.056 1.939 -1.34 -0.32", "O19 2.444 -0.045 -3.255 -1.36 -0.35", "O20 -3.943 2.579 1.694 -1.36 -0.40"]}, "references": {"Nb_Hf(+1)": "One Nb lies on a 7-fold site of Hf, with 7 O at 1.93 to 2.24 Å."}, "primitive_cell_Å": ["5.1136 0.0000 -0.0068", "0.0000 5.1816 0.0000", "-0.8647 0.0000 5.2237"], "supercell_matrix": [[-1, 2, -1], [1, 2, 1], [2, -1, -1]], "nearest_image_Å": 12.4}, "run_times": ["r²SCAN relaxation in VASP, with core levels and a triplet's single point, 2 runs (144 to 145 atoms): 909 to 916 s each on 16 vCPUs (AMD EPYC).", "r²SCAN relaxation of the perfect cell in VASP, with core levels and Bader charges (144 atoms): 341 s on 16 vCPUs (AMD EPYC).", "r²SCAN single point in VASP, and its Bader charges in critic2, 3 runs (144 to 145 atoms): 223 to 274 s each on 16 vCPUs (AMD EPYC, Intel Xeon).", "r²SCAN single points without a core hole and with each, in VASP, from a semilocal warm-up, 4 runs (144 to 145 atoms): 580 to 990 s each on 16 vCPUs (AMD EPYC, Intel Xeon).", "HSE06 single point without a core hole, in VASP, from a semilocal warm-up, 3 runs (144 to 145 atoms): 1,096 to 2,252 s each on 16 vCPUs (AMD EPYC, Intel Xeon).", "HSE06 single point with a core hole, in VASP, from a semilocal warm-up, 7 runs (144 to 145 atoms): 1,254 to 1,837 s each on 16 vCPUs (AMD EPYC, Intel Xeon).", "PBEsol single points without a core hole and with each, in VASP, from a semilocal warm-up, 4 runs (144 to 145 atoms): 357 to 719 s each on 16 vCPUs (AMD EPYC).", "PBEsol single point without a core hole, in VASP, from a semilocal warm-up (144 atoms): 222 s on 16 vCPUs (AMD EPYC)."]}